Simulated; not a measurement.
{"formula": "Ag5SbS4", "space_group": "Immm", "property": "effective masses", "method": {"name": "r²SCAN without spin–orbit coupling or phonons, as the bare bands' conductivity masses, averaged over each edge's carriers at 300 K", "program": "The DFT code and BoltzTraP2 26.3.1"}, "notes": ["A carrier's mass is the harmonic mean over directions.", "The distance to the next band is the least at one k-point, among the states within 0.1 eV of the edge.", "Spin–orbit coupling on its heavy atoms can change the masses markedly.", "Coordinates of k are in the reciprocal axes of the conventional cell.", "The remaining notes are on the crystal's structure and ground state.", "r²SCAN puts Cu's and Ag's filled d levels too high, so such a compound's gap is typically 0.6 to 1.1 eV too narrow, and can close."], "caution": "Some of these results are doubtful; see the notes after them.", "values": {"electron_mass_mₑ": 0.32, "electron_masses_by_direction_mₑ": {"along a": 0.16, "along b": 0.36, "along c": 42}, "electron_density_of_states_mass_mₑ": 1.1, "effective_density_of_conduction_states_at_300_K_per_cm3": 3e+19, "conduction_bottom_at": "zone-boundary point k = (0, 0.5, 0.5)", "distance_to_the_next_conduction_band_eV": 0.95, "hole_mass_mₑ": 0.28, "hole_masses_by_direction_mₑ": {"along a": 0.18, "along b": 0.21, "along c": 20}, "hole_density_of_states_mass_mₑ": 1.4, "effective_density_of_valence_states_at_300_K_per_cm3": 4e+19, "valence_top_at": "near k = (0.2, 0.49, 0)", "distance_to_the_next_valence_band_eV": 0.81}, "structure": {"cell": {"a": 3.969, "b": 7.39, "c": 14.326}, "sites": [["Ag", "2a", 0, 0, 0], ["Ag", "8l", 0, 0.2689, 0.3212], ["Sb", "2d", 0.5, 0, 0.5], ["S", "4h", 0, 0.2619, 0.5], ["S", "4j", 0.5, 0, 0.3085]], "relaxed_in": "r²SCAN", "starting_structure": "a calculated one from the Alexandria database"}, "ground_state": {"method": "r²SCAN", "program": "dft", "energy_above_hull_meV_per_atom": 107, "magnetic_order": "none"}, "notes_on_the_results": {"notes": ["The gap of these bands, 0.11 eV, is well under HSE06's with spin–orbit coupling, 0.41, so a light band's mass is probably too light.", "The remaining notes are on the crystal's structure and ground state.", "Another structure of this formula, a measured one (COD 9013429) in space group Cmc2_1, lies 98 meV per atom below the crystal."], "on_the_method": {"known_error": "These bands' gap is far from HSE06's, which our tests don't cover, and a light band's mass can then be off by a factor of two or more."}}, "run_times": {"this_property": ["r²SCAN single point with band energies, 2 runs (10 atoms, 135 k-points): 18 s (bands at 1 k-point) and 29 s (bands at 60 k-points) on 4 vCPUs (Intel Xeon).", "r²SCAN single point with band energies, 5 runs (10 atoms, 135 k-points): from 8 s (bands at 247 k-points) to 17 s (bands at 320 k-points) on 16 vCPUs, summing to 64 s.", "BoltzTraP2, band interpolation and Boltzmann transport (10 atoms, 2 bands, 775 irreducible k-points): 34 s on 4 vCPUs (AMD EPYC).", "Together these used 22 vCPU-minutes."]}}